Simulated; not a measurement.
{"material": "amorphous Be₀.₉Ge₀.₁O₁.₁ on 4H-SiC", "family": "amorphous insulators on GaN and silicon carbide", "design": {"channel": "4H-SiC", "host": "Be", "guest": "Ge", "share": 0.1, "nitrogen": 0}, "what": "one cell of amorphous Be₀.₉Ge₀.₁O₁.₁", "formula": "Be62Ge7O76", "method": "Quenched from the melt with the learned potential PET-MAD, which also gave the vibrations, and relaxed with its cell in r²SCAN (our DFT code). The gap with vibrations is from one snapshot, so its difference from the gap at rest is noisy. A gap is at Γ. It passes over one filled level for every 20 anions, and up to as many empty ones that are spread over fewer than ten atoms. The optical permittivity is from r²SCAN in VASP.", "check_against_measurements": {"summary": "Barriers for holes were compared with 18 photoemission values from three groups, mostly of simple oxides on GaN. A change of insulator within one group's values was 0.63 eV off, against 1.03 eV for predicting no change, but among the metal oxides alone it was hardly better than predicting no change. Barriers for electrons failed the same check (1.6 eV off, no better than no change), and oxynitrides, the interface's own dipole and the other properties are unchecked.", "properties": {"barrier for holes": {"bar": "missed, with an error in a change of 0.63 eV, where 0.5 was allowed and predicting no change gives 1.03", "least_change_taken_as_resolved": "0.65 eV"}}, "failed": {"barrier for electrons": "an error in a change of 1.63 eV, against a bar of 0.50 and 1.60 for predicting no change"}}, "known_limit": "Against 12 measured cases on GaN and SiC, ten of this method's conduction edges were within about 0.8 eV, as often high as low. MgO's was about 3 eV too low, and that of an oxide of Al and Ti 1.5 eV too high. So a change in the barrier for electrons between insulators was no better than predicting none.", "caveats": ["By our own rule, a cell is partly crystallised if its cations' strongest Bragg peak is over half a perfect crystal's. Glassy ones have 0.15 to 0.4 of it, and some lie between.", "The hybrid's gaps of these glasses can miss those of real films by about 2 eV either way. Silica's is 9.9 eV against a measured 8.9 (Afanas'ev and Stesmans, 2000), and MgO's barriers on GaN are 2.3 eV for holes and 0.1 for electrons, against a measured 1.2 and 2.8 (Supardan and colleagues, 2019)."], "quench_ps": 15.3, "partly_crystallised": false, "density_g_cm3": 2.844, "optical_permittivity_zz": 2.729, "gap_ev": {"r2scan": 4.902, "hse06": 6.108, "dielectric_dependent_pbe0": 8.081, "dielectric_dependent_pbe0_with_vibrations": 7.687}, "cations": {"Be": {"anions_around": 3.565, "median_bond_angstrom": 1.606}, "Ge": {"anions_around": 4.143, "median_bond_angstrom": 1.764}}, "largest_force_left_ev_angstrom": 0.036, "structure_from_learned_potential": {"lattice_angstrom": [[11.017, 0.0, 0.0], [0.0, 11.017, 0.0], [0.0, 0.0, 11.017]], "sites_fractional": [["O", 0.5826, 0.7734, 0.7577], ["Be", 0.4903, 0.7733, 0.6645], ["Be", 0.2426, 0.0885, 0.5839], ["Be", 0.6708, 0.952, 0.3783], ["O", 0.505, 0.8307, 0.5374], ["O", 0.5774, 0.0023, 0.7026], ["Be", 0.2462, 0.7424, 0.6222], ["Be", 0.7606, 0.6004, 0.0003], ["Be", 0.6646, 0.6805, 0.8116], ["Be", 0.14, 0.5202, 0.7211], ["O", 0.7224, 0.7127, 0.5083], ["O", 0.7618, 0.5118, 0.3677], ["O", 0.2102, 0.8424, 0.7288], ["Be", 0.0689, 0.2284, 0.9859], ["O", 0.9837, 0.522, 0.7821], ["Be", 0.1258, 0.82, 0.1661], ["Be", 0.3582, 0.5369, 0.1481], ["O", 0.3307, 0.0138, 0.5108], ["O", 0.6201, 0.8326, 0.3141], ["O", 0.7664, 0.8218, 0.1084], ["O", 0.1365, 0.4067, 0.2254], ["Be", 0.2721, 0.7505, 0.9696], ["Be", 0.9582, 0.4306, 0.6522], ["O", 0.939, 0.3605, 0.3844], ["O", 0.994, 0.1376, 0.0516], ["Ge", 0.641, 0.4218, 0.4242], ["Be", 0.6103, 0.1777, 0.488], ["Be", 0.5405, 0.4738, 0.6203], ["Be", 0.1958, 0.3268, 0.5668], ["O", 0.5488, 0.447, 0.2787], ["Be", 0.1094, 0.0557, 0.2665], ["O", 0.7718, 0.634, 0.7395], ["O", 0.0295, 0.0111, 0.6364], ["O", 0.6871, 0.1853, 0.611], ["O", 0.8454, 0.7304, 0.3033], ["O", 0.0461, 0.4989, 0.0236], ["Be", 0.7537, 0.4055, 0.0865], ["O", 0.4769, 0.4924, 0.7397], ["Be", 0.3833, 0.5979, 0.7645], ["O", 0.78, 0.9336, 0.6821], ["Be", 0.1829, 0.6944, 0.3911], ["Be", 0.501, 0.6459, 0.9838], ["Be", 0.8902, 0.8, 0.037], ["Be", 0.0252, 0.0964, 0.5203], ["Be", 0.817, 0.2223, 0.5848], ["Be", 0.4445, 0.527, 0.3627], ["Be", 0.8832, 0.4817, 0.4335], ["O", 0.1376, 0.6494, 0.6509], ["Ge", 0.2484, 0.9683, 0.8174], ["Be", 0.2033, 0.2254, 0.3916], ["O", 0.3258, 0.3097, 0.6431], ["O", 0.7286, 0.5529, 0.1408], ["O", 0.4651, 0.2042, 0.4504], ["Be", 0.76, 0.6023, 0.5994], ["Be", 0.2855, 0.1916, 0.1529], ["Be", 0.5158, 0.3377, 0.1729], ["Be", 0.0347, 0.0062, 0.0301], ["O", 0.379, 0.6879, 0.6503], ["O", 0.4803, 0.4313, 0.4917], ["Ge", 0.4552, 0.0076, 0.013], ["Be", 0.111, 0.74, 0.7715], ["O", 0.9865, 0.2914, 0.8836], ["O", 0.8882, 0.3074, 0.6723], ["Be", 0.641, 0.1964, 0.0439], ["O", 0.392, 0.2913, 0.1317], ["Be", 0.3916, 0.3147, 0.4986], ["Ge", 0.9429, 0.4422, 0.9159], ["Be", 0.1635, 0.418, 0.0825], ["Be", 0.8934, 0.2335, 0.7892], ["O", 0.4935, 0.6486, 0.4141], ["O", 0.3273, 0.5328, 0.2831], ["O", 0.0936, 0.7753, 0.3135], ["O", 0.8817, 0.3402, 0.1294], ["O", 0.6396, 0.6755, 0.9538], ["Be", 0.8945, 0.0546, 0.36], ["O", 0.9469, 0.5589, 0.2498], ["Ge", 0.799, 0.0263, 0.9426], ["O", 0.6847, 0.9189, 0.9095], ["Be", 0.7003, 0.0781, 0.698], ["Be", 0.2266, 0.9581, 0.075], ["O", 0.5299, 0.8885, 0.0965], ["O", 0.0402, 0.0082, 0.3851], ["O", 0.1888, 0.2787, 0.0345], ["Be", 0.7635, 0.8379, 0.2487], ["O", 0.4843, 0.5882, 0.1085], ["Be", 0.5507, 0.9613, 0.5744], ["O", 0.891, 0.1599, 0.2681], ["O", 0.2641, 0.0983, 0.7276], ["O", 0.1508, 0.1805, 0.5215], ["Ge", 0.9805, 0.4059, 0.2362], ["O", 0.2522, 0.8142, 0.09], ["O", 0.2616, 0.5065, 0.7922], ["O", 0.9234, 0.931, 0.9753], ["O", 0.5443, 0.1274, 0.9766], ["O", 0.7885, 0.457, 0.9501], ["O", 0.2801, 0.4888, 0.039], ["O", 0.2026, 0.1598, 0.2713], ["Ge", 0.9287, 0.8913, 0.6519], ["O", 0.1055, 0.9648, 0.1583], ["Be", 0.8332, 0.7586, 0.4431], ["O", 0.3859, 0.9271, 0.8895], ["Be", 0.65, 0.8975, 0.7667], ["O", 0.701, 0.2743, 0.4049], ["Be", 0.8055, 0.5928, 0.2593], ["Be", 0.593, 0.5406, 0.1769], ["Be", 0.8943, 0.6618, 0.8009], ["O", 0.1434, 0.5669, 0.4226], ["O", 0.7634, 0.1278, 0.0612], ["O", 0.3788, 0.6643, 0.9088], ["O", 0.4099, 0.9465, 0.3186], ["Be", 0.0744, 0.5575, 0.5441], ["O", 0.3267, 0.0592, 0.0939], ["O", 0.2755, 0.7744, 0.4697], ["O", 0.013, 0.7453, 0.1113], ["O", 0.8918, 0.1489, 0.4872], ["O", 0.8052, 0.1248, 0.8145], ["Be", 0.3644, 0.4027, 0.7632], ["O", 0.9474, 0.8172, 0.5048], ["Be", 0.5996, 0.7429, 0.4385], ["O", 0.9192, 0.5385, 0.5536], ["Be", 0.3265, 0.3238, 0.0005], ["O", 0.5906, 0.0317, 0.4568], ["Be", 0.9793, 0.6993, 0.2458], ["O", 0.8005, 0.952, 0.3394], ["Be", 0.8524, 0.2413, 0.3766], ["Be", 0.6549, 0.8308, 0.0237], ["Be", 0.0332, 0.6509, 0.0021], ["O", 0.1518, 0.6836, 0.9119], ["O", 0.8868, 0.6712, 0.951], ["O", 0.1042, 0.4247, 0.6183], ["Be", 0.8832, 0.1832, 0.1312], ["Be", 0.5055, 0.8814, 0.241], ["O", 0.673, 0.4829, 0.5776], ["Be", 0.325, 0.222, 0.7566], ["Be", 0.4396, 0.0661, 0.4202], ["Be", 0.4099, 0.718, 0.5012], ["O", 0.9732, 0.7786, 0.758], ["Be", 0.2587, 0.5672, 0.9205], ["Be", 0.3343, 0.9032, 0.4279], ["O", 0.3599, 0.2988, 0.8642], ["Be", 0.0296, 0.8704, 0.4021], ["Be", 0.2165, 0.4656, 0.3443], ["O", 0.1551, 0.99, 0.9417], ["O", 0.6345, 0.3246, 0.0993], ["O", 0.2575, 0.3494, 0.4308]]}, "structure_after_r2scan": {"lattice_angstrom": [[10.894, -0.048, 0.051], [-0.048, 11.163, -0.187], [0.051, -0.187, 10.967]], "sites_fractional": [["O", 0.5871, 0.7766, 0.7574], ["Be", 0.4908, 0.7744, 0.6686], ["Be", 0.2258, 0.0804, 0.5872], ["Be", 0.6684, 0.951, 0.3787], ["O", 0.5056, 0.8311, 0.5419], ["O", 0.5801, 0.004, 0.707], ["Be", 0.2491, 0.7368, 0.623], ["Be", 0.7594, 0.6027, 1.0], ["Be", 0.6643, 0.6837, 0.8118], ["Be", 0.1404, 0.5182, 0.7238], ["O", 0.726, 0.7105, 0.5094], ["O", 0.7644, 0.5089, 0.3639], ["O", 0.2128, 0.8412, 0.7262], ["Be", 0.0649, 0.2363, 0.9757], ["O", 0.9832, 0.5218, 0.7814], ["Be", 0.127, 0.8234, 0.1656], ["Be", 0.3546, 0.5532, 0.1559], ["O", 0.3192, 0.0099, 0.5106], ["O", 0.6196, 0.8286, 0.3162], ["O", 0.769, 0.8234, 0.1086], ["O", 0.1387, 0.4034, 0.221], ["Be", 0.2728, 0.75, 0.9702], ["Be", 0.9538, 0.4313, 0.6528], ["O", 0.9408, 0.362, 0.3824], ["O", 0.999, 0.1418, 0.0445], ["Ge", 0.6419, 0.4204, 0.4204], ["Be", 0.6025, 0.1781, 0.4857], ["Be", 0.541, 0.4714, 0.6196], ["Be", 0.1935, 0.3259, 0.5693], ["O", 0.5476, 0.4463, 0.2756], ["Be", 0.1061, 0.0562, 0.267], ["O", 0.7718, 0.6333, 0.7402], ["O", 0.0344, 0.0106, 0.6344], ["O", 0.6705, 0.1969, 0.6146], ["O", 0.8471, 0.7309, 0.3032], ["O", 0.0428, 0.5046, 0.0221], ["Be", 0.7531, 0.4073, 0.0833], ["O", 0.4786, 0.4909, 0.7408], ["Be", 0.3861, 0.596, 0.7656], ["O", 0.7871, 0.9201, 0.6853], ["Be", 0.1836, 0.6893, 0.3891], ["Be", 0.5007, 0.6502, 0.9892], ["Be", 0.8923, 0.8039, 0.0352], ["Be", 0.0186, 0.0966, 0.5214], ["Be", 0.8042, 0.2278, 0.5819], ["Be", 0.4452, 0.5237, 0.3668], ["Be", 0.8834, 0.4804, 0.4342], ["O", 0.142, 0.644, 0.6537], ["Ge", 0.2541, 0.9676, 0.8152], ["Be", 0.1999, 0.2239, 0.3955], ["O", 0.3247, 0.3083, 0.6428], ["O", 0.7275, 0.5556, 0.1412], ["O", 0.4581, 0.1991, 0.4443], ["Be", 0.762, 0.6018, 0.5995], ["Be", 0.3076, 0.1752, 0.1734], ["Be", 0.5135, 0.3396, 0.1679], ["Be", 0.0379, 0.0103, 0.0261], ["O", 0.3825, 0.684, 0.6518], ["O", 0.4795, 0.427, 0.4896], ["Ge", 0.4633, 0.0017, 0.0113], ["Be", 0.1148, 0.7385, 0.7734], ["O", 0.9747, 0.2932, 0.8804], ["O", 0.8776, 0.3117, 0.6713], ["Be", 0.6437, 0.1968, 0.0419], ["O", 0.3889, 0.2845, 0.13], ["Be", 0.389, 0.3125, 0.4958], ["Ge", 0.941, 0.4449, 0.9137], ["Be", 0.1647, 0.4269, 0.0765], ["Be", 0.8803, 0.2391, 0.7871], ["O", 0.4996, 0.6437, 0.418], ["O", 0.3267, 0.5349, 0.2909], ["O", 0.1, 0.7754, 0.3116], ["O", 0.8784, 0.3401, 0.1296], ["O", 0.6393, 0.678, 0.9546], ["Be", 0.8932, 0.0547, 0.3565], ["O", 0.9503, 0.5603, 0.2468], ["Ge", 0.7998, 0.0282, 0.9394], ["O", 0.6847, 0.92, 0.9111], ["Be", 0.675, 0.1062, 0.7137], ["Be", 0.2288, 0.9575, 0.0746], ["O", 0.5319, 0.886, 0.0969], ["O", 0.0373, 0.0072, 0.3852], ["O", 0.1832, 0.299, 0.0081], ["Be", 0.765, 0.8361, 0.2492], ["O", 0.4845, 0.5989, 0.1165], ["Be", 0.5549, 0.9607, 0.5775], ["O", 0.9017, 0.1585, 0.2661], ["O", 0.2636, 0.0967, 0.7287], ["O", 0.1454, 0.1813, 0.5244], ["Ge", 0.9814, 0.4081, 0.2336], ["O", 0.2548, 0.8175, 0.0904], ["O", 0.2617, 0.5022, 0.7967], ["O", 0.9246, 0.9345, 0.9716], ["O", 0.546, 0.1251, 0.9761], ["O", 0.7856, 0.46, 0.9494], ["O", 0.272, 0.515, 0.0507], ["O", 0.207, 0.1551, 0.2751], ["Ge", 0.936, 0.8868, 0.6543], ["O", 0.1038, 0.9668, 0.1562], ["Be", 0.8388, 0.7535, 0.4451], ["O", 0.3924, 0.9268, 0.8843], ["Be", 0.6609, 0.8991, 0.7631], ["O", 0.7012, 0.2729, 0.4051], ["Be", 0.8079, 0.5921, 0.2589], ["Be", 0.5916, 0.5452, 0.1805], ["Be", 0.8951, 0.6631, 0.8007], ["O", 0.1375, 0.5654, 0.4214], ["O", 0.7652, 0.1289, 0.0621], ["O", 0.3816, 0.6661, 0.9096], ["O", 0.408, 0.9392, 0.3211], ["Be", 0.0744, 0.5555, 0.5461], ["O", 0.3344, 0.0539, 0.0982], ["O", 0.2777, 0.7674, 0.4717], ["O", 0.0133, 0.7489, 0.1106], ["O", 0.8855, 0.1503, 0.4879], ["O", 0.7913, 0.1302, 0.8136], ["Be", 0.3668, 0.4, 0.7663], ["O", 0.9546, 0.814, 0.5038], ["Be", 0.6042, 0.7404, 0.4402], ["O", 0.9177, 0.5382, 0.5557], ["Be", 0.3257, 0.2978, 0.9946], ["O", 0.5882, 0.031, 0.4606], ["Be", 0.9819, 0.6995, 0.2429], ["O", 0.7982, 0.9546, 0.3355], ["Be", 0.857, 0.2413, 0.3753], ["Be", 0.6582, 0.8311, 0.0232], ["Be", 0.0325, 0.6526, 0.0008], ["O", 0.1522, 0.686, 0.9102], ["O", 0.8865, 0.6734, 0.9501], ["O", 0.1017, 0.4237, 0.618], ["Be", 0.8871, 0.1852, 0.1295], ["Be", 0.5051, 0.8751, 0.2415], ["O", 0.6736, 0.4838, 0.5742], ["Be", 0.3296, 0.2191, 0.7513], ["Be", 0.4312, 0.0601, 0.4233], ["Be", 0.4134, 0.7154, 0.503], ["O", 0.9782, 0.7762, 0.7584], ["Be", 0.2589, 0.5696, 0.9242], ["Be", 0.3309, 0.8965, 0.4305], ["O", 0.3726, 0.2931, 0.8609], ["Be", 0.0338, 0.8705, 0.4016], ["Be", 0.2138, 0.4628, 0.3443], ["O", 0.1616, 0.988, 0.9425], ["O", 0.6333, 0.3256, 0.094], ["O", 0.2539, 0.3483, 0.4313]]}, "run_times": ["r²SCAN and HSE06 on the channel's crystal in our DFT code (8 atoms): 8 s on 16 vCPUs (Intel Xeon).", "melt, quench and vibrations of the glass with PET-MAD, 6 runs (145 atoms): 3,187 to 4,800 s each on 4 vCPUs (AMD EPYC).", "r²SCAN relaxation of the glass in our DFT code, 6 runs (145 atoms): 124 to 585 s each on 16 vCPUs (AMD EPYC, Intel Xeon).", "levels of the glass in our DFT code, once with HSE06 and twice with dielectric-dependent PBE0, 6 runs (145 atoms): 192 to 377 s each on 16 vCPUs (AMD EPYC, Intel Xeon).", "melt and quench of the insulator on the channel with PET-MAD, 10 runs (314 atoms): 1,521 to 2,587 s each on 16 vCPUs (AMD EPYC).", "r²SCAN relaxation of the stack in our DFT code, 10 runs (410 atoms): 165 to 643 s each on 16 vCPUs (AMD EPYC, Intel Xeon)."]}